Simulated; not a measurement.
{"formula": "LaPtSn", "space_group": "P-62m", "property": "electric field gradients and quadrupole couplings", "method": {"name": "r²SCAN", "program": "dft", "known_error": "In our tests on 74 crystals, 83 quadrupole couplings of various elements lay typically 10% from the measured ones, and within 25% four times in five, though small ones can be far off."}, "notes": ["The gradients are for atoms at rest. Vzz is the tensor's principal value of largest size. A coupling is the size of eQVzz/h, for the isotope's tabulated quadrupole moment Q (Stone, IAEA, INDC(NDS)-0833, 2021). A site's number counts its element's sites in the structure's order.", "Spin–orbit coupling is left out, which can move the gradients at and beside Pt and Sn. In our tests it moved some heavy elements' by next to nothing, and Bi's in Bi₂Se₃ by over half."], "caution": "Some of these results are doubtful; see the notes after them.", "values": {"sites": {"La": {"Vzz_1e21_V_per_m2": -4.51, "asymmetry": 0.41, "Vzz_axis": "along c", "isotope": "139La", "quadrupole_coupling_size_MHz": 22.5, "highest_NQR_line_MHz": 4.74}, "Pt1": {"Vzz_1e21_V_per_m2": null}, "Pt2": {"Vzz_1e21_V_per_m2": null}, "Sn": {"Vzz_1e21_V_per_m2": 7.91, "asymmetry": 0.0}}}, "structure": {"cell": {"a": 7.69, "c": 4.202}, "sites": [["La", "3f", 0.4146, 0, 0], ["Pt", "1a", 0, 0, 0], ["Pt", "2d", "1/3", "2/3", 0.5], ["Sn", "3g", 0.7523, 0, 0.5]], "relaxed_in": "r²SCAN", "starting_structure": "a calculated one from the Materials Project"}, "ground_state": {"method": "r²SCAN", "program": "dft", "energy_above_hull_meV_per_atom": 0, "magnetic_order": "none"}, "notes_on_the_results": {"notes": ["In 10²¹ V/m², Vzz comes out as +4.27 (asymmetry 0.00) at Pt1 and +36.2 (asymmetry 0.00) at Pt2. That isn't given as a value, since it's what is left of large parts that cancel, on which our codes have disagreed.", "At Sn, a coarser mesh of k-points may change the gradient by up to a quarter, or by 0.04 × 10²¹ V/m² where it is small."]}, "run_times": {"this_property": ["r²SCAN single point with electric field gradients (9 atoms, 2,420 k-points): 14 s on 16 vCPUs (AMD EPYC).", "r²SCAN single point with electric field gradients (9 atoms, 1,215 k-points): 38 s on 4 vCPUs (AMD EPYC).", "Together these used 6.3 vCPU-minutes."]}}